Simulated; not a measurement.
{"formula": "TlTmSe2", "space_group": "R-3m", "property": "electric field gradients and quadrupole couplings", "method": {"name": "r²SCAN+rVV10", "program": "our DFT code", "known_error": "In our tests on 74 crystals, 83 quadrupole couplings of various elements lay typically 10% from the measured ones, and within 25% four times in five, though small ones can be far off."}, "notes": ["The gradients are for atoms at rest. Vzz is the tensor's principal value of largest size.", "Spin–orbit coupling is left out, which can move the gradients at and beside Tl. In our tests it moved some heavy elements' by next to nothing, and Bi's in Bi₂Se₃ by over half.", "We haven't compared a gradient at Tl with measurement, so the known error doesn't cover it.", "The remaining notes are on the crystal's structure and ground state.", "Tm is calculated as trivalent, with its 4f electrons held in the core, so their moment and levels are left out. Its PAW file is pslibrary's, regenerated with an added f projector that was set by agreement with VASP.", "The gap in r²SCAN+rVV10 is typically 20 to 30% too narrow, by our tests.", "With spin–orbit coupling a gap in r²SCAN+rVV10 is usually too narrow, so it needn't be nearer the real one than the gap without.", "The ground state's values with spin–orbit coupling are our DFT code's without it, plus the changes that VASP finds in r²SCAN, since our DFT code can't add it with our PAW files that hold 4f electrons in the core."], "caution": "The crystal's structure or ground state is in some doubt; see the notes after the results.", "structure": {"cell": {"a": 4.073, "c": 23.109}, "sites": [["Tl", "3a", 0, 0, 0], ["Tm", "3b", 0, 0, 0.5], ["Se", "6c", 0, 0, 0.2342]], "relaxed_in": "r²SCAN+rVV10", "starting_structure": "a calculated one from the Materials Project"}, "values": {"sites": {"Tl": {"Vzz_1e21_V_per_m2": -6.84, "asymmetry": 0.0}, "Tm": {"Vzz_1e21_V_per_m2": null}, "Se": {"Vzz_1e21_V_per_m2": 2.71, "asymmetry": 0.0, "Vzz_axis": "along c"}}}, "ground_state": {"method": "r²SCAN+rVV10", "program": "our DFT code", "energy_above_hull_meV_per_atom": 0, "magnetic_order_without_4f_moments": "none"}, "notes_on_the_results": {"notes": ["In 10²¹ V/m², Vzz comes out as +1.37 (asymmetry 0.00) at Tm. That isn't given as a value, since the 4f electrons are frozen as a round shell, which leaves out their own gradient.", "By Löwdin's projections, Se's p orbital along the axis of Vzz holds 1.53 electrons, and the two across it 1.58 each on average. These counts move charge from anions to cations, so they compare only between sites with like neighbours, and to about 0.03 electron. In our tests an imbalance of under 0.2 electron followed the gradient poorly.", "The remaining notes are on the crystal's structure and ground state.", "The ground state's band edges weren't searched for again with spin–orbit coupling, so its gap with that may be too wide."]}, "run_times": {"this_property": ["Our DFT code, r²SCAN+rVV10 single point with electric field gradients (4 atoms, 392 k-points): 7 s on 4 vCPUs (AMD EPYC).", "Our DFT code, r²SCAN+rVV10 single point (4 atoms, 392 k-points): 9 s on 4 vCPUs (AMD EPYC).", "Together these used 64 vCPU-seconds."]}}